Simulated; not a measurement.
{"formula": "K3AlF6", "space_group": "I4/m", "property": "relaxed structure and ground state", "method": {"name": "PBE+D3", "program": "dft", "in_general": "The crystal is relaxed with density functional theory in a plane-wave PAW code, using PBE+D3, with spin. That is PBE, a GGA functional, with the D3(BJ) correction for dispersion forces. DFT starts from a learned potential's guess (PET-MAD or PET-OMat) where that lies near the starting structure, and from the starting structure too where the guess goes far. A few collinear magnetic orders are tried wherever a moment survives, and the relaxation keeps the starting symmetry unless such an order lowers it. All this is at 0 K, for perfectly ordered crystals, without zero-point energy, spin–orbit coupling or a Hubbard U.", "caveats": ["This is β-K₃AlF₆, which is stable only when hot. The form at room temperature is a far larger superstructure, with other rotations of the AlF₆ octahedra."]}, "structure": {"cell": {"a": 13.383, "c": 8.647}, "sites": [["K", "2a", 0, 0, 0], ["K", "4d", 0, 0.5, 0.25], ["K", "8h", 0.2362, 0.4103, 0], ["K", "16i", 0.1038, 0.2169, 0.2289], ["Al", "2b", 0, 0, 0.5], ["Al", "8h", 0.0928, 0.6967, 0], ["F", "4e", 0, 0, 0.2904], ["F", "8h", 0.0348, 0.3556, 0], ["F", "8h", 0.0372, 0.8203, 0], ["F", "8h", 0.145, 0.5728, 0], ["F", "8h", 0.2187, 0.7534, 0], ["F", "8h", 0.3766, 0.563, 0], ["F", "16i", 0.0943, 0.6985, 0.213]], "relaxed_in": "PBE+D3", "starting_structure": "a calculated one from the Materials Project", "before_relaxation": {"space_group": "I4/m", "cell": {"a": 13.239, "c": 8.56}, "sites": [["K", "2a", 0, 0, 0], ["K", "4d", 0, 0.5, 0.25], ["K", "8h", 0.2368, 0.412, 0], ["K", "16i", 0.1064, 0.2148, 0.226], ["Al", "2b", 0, 0, 0.5], ["Al", "8h", 0.0927, 0.6957, 0], ["F", "4e", 0, 0, 0.2902], ["F", "8h", 0.0385, 0.3467, 0], ["F", "8h", 0.0479, 0.8236, 0], ["F", "8h", 0.1353, 0.5682, 0], ["F", "8h", 0.2222, 0.7432, 0], ["F", "8h", 0.3762, 0.5618, 0], ["F", "16i", 0.0942, 0.6976, 0.2126]]}}, "values": {"volume_Å3_per_atom": 15.49, "density_g_per_cm3": 2.77, "formation_energy_eV_per_atom": -3.223, "band_gap_eV": 6.64, "least_direct_gap_eV": 6.64, "magnetic_order": "none"}, "notes_on_the_results": {"notes": ["Relaxed K₃AlF₆: space group I4/m, 50 atoms in the primitive cell, 15.49 Å³ per atom, 2.77 g/cm³", "Neighbours: K1 has 6 F (4 at 2.46 and 2 at 2.51 Å) [KF₆ octahedron]. K2 has 12 F (4 at 2.94, 4 at 2.96 and 4 at 3.06 Å) [KF₁₂ cuboctahedron]. K3 has 7 F at 2.49 to 2.79 Å [distorted KF₇ pentagonal bipyramid]. K4 has 11 F at 2.71 to 3.28 Å. Al1 and Al2 have 6 F at 1.80 to 1.85 Å [AlF₆ octahedron]. F1 and F4 have 1 Al at 1.80 to 1.81 Å and 5 K (1 at 2.49 to 2.51 and 4 at 3.01 to 3.26 Å). F2 has 1 Al at 1.85 Å and 5 K (1 at 2.79, 2 at 2.87 and 2 at 2.94 Å). F3 has 1 Al at 1.81 Å and 5 K (1 at 2.46, 2 at 2.78 and 2 at 3.28 Å). F5 has 1 Al at 1.85 Å and 5 K (1 at 2.57, 2 at 2.75 and 2 at 3.20 Å). F6 has 1 Al at 1.85 Å and 4 K (2 at 2.71, 1 at 2.72 and 1 at 2.78 Å). F7 has 1 Al at 1.84 Å and 5 K (1 at 2.53 and 4 at 2.87 to 3.12 Å). The shortest K–Al distance is 3.49 Å and K–K 3.55 Å.", "Formation energy: −3.223 eV per atom, from bcc K (space group Im-3m), fcc Al (space group Fm-3m) and F₂ molecules.", "Magnetism: no moments survive from a start with parallel spins.", "Band gap (PBE+D3): 6.64 eV, direct, at Γ."]}, "run_times": {"this_calculation": ["The learned potential PET-MAD, first guess at the structure, which DFT may not use (50 atoms): 13 s on 4 vCPUs (Intel Xeon).", "PBE+D3 single point, 2 runs (50 atoms): 9 s (48 k-points) and 16 s (3×3×3 k-mesh, spin-polarised) on 16 vCPUs.", "PBE+D3 relaxation (50 atoms, 3×3×3 k-mesh, 7 steps): 14 s on 16 vCPUs (Intel Xeon).", "PBE+D3 single point with band energies, 2 runs (50 atoms, 3×3×3 k-mesh): 7 s (bands at 3 k-points) and 17 s (bands at 38 k-points) on 16 vCPUs (AMD EPYC).", "s-dftd3, D3 dispersion energies at several volumes (50 atoms): 1 s on 4 vCPUs (Intel Xeon).", "Together these used 18 vCPU-minutes."]}}